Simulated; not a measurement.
{"formula": "La4MgZn", "space_group": "P4/mmm", "property": "Bader charges", "method": {"name": "r²SCAN, with Bader's analysis of the density", "program": "our DFT code", "known_error": "In our tests on over 100 crystals, our DFT code's and VASP's mean charges of an element differed by 0.01 e in the median, and by about 0.3 e at most, in perchlorates, where our DFT code's match a calculation with all the electrons."}, "notes": ["Sites are numbered by element in the order of the structure's list, and are given only where an element's atoms differ by 0.05 e or more.", "A Bader charge is not an oxidation state: in a salt it's usually smaller, and in an alloy it also counts how the atoms share the space.", "Our own script averages the atoms' charges, and gives any maximum of the density on a bond between two like atoms of a non-metal or metalloid to those atoms.", "Electrons between the atoms, as in an electride, count as an atom's unless the density has a maximum there.", "The remaining notes are on the crystal's structure and ground state.", "r²SCAN can give a metal moments that are too large, or that the real one lacks, and can choose the wrong order."], "values": {"mean_charges_e": {"La": 0.49, "Mg": -0.65, "Zn": -1.31}, "charges_of_unlike_sites_e": {"La1": 0.64, "La2": 0.34}, "mean_basin_volumes_Å3": {"La": 33.2, "Mg": 30.0, "Zn": 29.5}}, "structure": {"cell": {"a": 3.882, "c": 12.756}, "sites": [["La", "2g", 0, 0, 0.364], ["La", "2h", 0.5, 0.5, 0.1612], ["Mg", "1a", 0, 0, 0], ["Zn", "1d", 0.5, 0.5, 0.5]], "relaxed_in": "r²SCAN", "starting_structure": "a calculated one from the Alexandria database"}, "ground_state": {"method": "r²SCAN", "program": "our DFT code", "energy_above_hull_meV_per_atom": 6, "magnetic_order": "ferromagnetic", "kind_of_order_is_decided_in_this_method": false}, "run_times": {"this_property": ["Our DFT code, r²SCAN single point with Bader charges (6 atoms, 484 k-points, spin-polarised): 51 s on 4 vCPUs (AMD EPYC)."]}}